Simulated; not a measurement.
{"formula": "CaCu2Al5", "space_group": "Immm", "property": "surface energy and work function", "of": {"face": "(0 1 1)", "terminations": ["Ca, with Al at 0.92 Å beneath it as cut", "Al, with Cu at 0.54 Å beneath it as cut"]}, "method": {"name": "r²SCAN on a slab", "program": "dft", "known_error": "In our r²SCAN tests, work functions were 0.2 eV too low on average and up to 0.7 (37 faces of 16 crystals), and five elements' mean surface energies within 21% of measurement; compounds' are untested."}, "notes": ["The surface stress is rough: in our test on one face of a metal, it went from 0.8 to 1.9 N/m with the mesh and the thickness.", "The cut breaks 29.5 Ca–Al (3.35 to 3.61 Å), 8.4 Al–Al (2.85 Å), 8.4 Ca–Cu (3.12 Å) and 8.4 Cu–Al (2.45 Å) bonds per nm², for the two new faces together.", "The slab's two sides differ, so its energy and stress are their means, and any pair of numbers is in the order of the terminations.", "The slab is bare and stoichiometric. A learned potential (PET-OMat) chose its cut and starting positions, from which r²SCAN relaxed it, with its middle held. A reconstruction may have been missed, and no other thickness was tried."], "structure": {"cell": {"a": 3.956, "b": 7.225, "c": 9.585}, "sites": [["Ca", "2a", 0, 0, 0], ["Cu", "4j", 0.5, 0, 0.2519], ["Al", "2d", 0.5, 0, 0.5], ["Al", "8l", 0, 0.1872, 0.3463]], "relaxed_in": "r²SCAN", "starting_structure": "a calculated one from the Alexandria database", "slab": {"atoms": 24, "thickness_A": 17.3, "surface_cell": {"a": 3.96, "b": 6.32, "gamma": 71.8}}}, "values": {"mean_surface_energy_J_per_m2": 1.35, "work_function_eV": [2.77, 4.49], "mean_tensile_surface_stress_averaged_over_directions_N_per_m": 1.1, "outer_atoms_move_out_from_slab_middle_A": [{"Ca": -0.3}, {"Al": -0.06}]}, "ground_state": {"method": "r²SCAN", "program": "dft", "energy_above_hull_meV_per_atom": 0, "magnetic_order": "none"}, "notes_on_the_results": {"notes": ["Another cut of this face gives 1.32 J/m²."]}, "run_times": {"this_property": ["The learned potential PET-OMat, first guess at the structure, which DFT may not use (8 atoms): 7 s on 4 vCPUs (Intel Xeon).", "The learned potential PET-OMat, screening and relaxations of candidate slabs, 3 runs (at most 112 atoms): from 34 s (1 face) to 3.1 min (13 faces) on 16 vCPUs (AMD EPYC), summing to 4.5 min.", "r²SCAN relaxation in a fixed cell, 4 runs (cell with vacuum, 4 steps): from 39 s (48 atoms, 20 k-points) to 73 s (24 atoms, 60 k-points) on 16 vCPUs (Intel Xeon), summing to 3.9 min.", "r²SCAN single point, 8 runs: from 16 s (8 atoms, 1,728 k-points) to 63 s (48 atoms, 48 k-points, cell with vacuum) on 16 vCPUs, summing to 5.6 min.", "Together these used 3.8 vCPU-hours.", "These runs were for 4 cuts of its faces together."]}}